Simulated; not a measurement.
{"formula": "Pr(HF)(BF4)2F", "space_group": "P2_1/m", "property": "orbital make-up of the electronic states", "method": {"name": "r²SCAN, with Löwdin's projections of the states", "program": "our DFT code", "known_error": "In our tests on 61 crystals, our DFT code and VASP agreed within 0.05 eV on a centre and 1 point on a share nine times in ten, but another choice of orbitals often changes a share by 10 to 60% of itself, and typically moves a centre by 0.1 eV, or by 0.3 for an early metal's d and 0.7 for a metal's p."}, "notes": ["Our DFT code projects the states on free atoms' orbitals, made orthogonal by Löwdin's method, and our own script averages over energy, so counts and shares are approximate.", "A shell's centre is the mean energy of the middle 80% of its filled states, over all its element's atoms, and its marks are the means around their 10% and 90% points. Its count includes its share of the bonds, so a formally empty shell has one too.", "What a shell has below the lowest energy that is counted, as in the 2s bands of N, O and F, is left out, so its count can be short.", "Energies are from the valence-band top, and states are counted down to −12 eV. A shell may have gaps between its marks, so its centre is a mean and needn't be a level. Weight in a distant band can pull a mark far out, and the centre too.", "The shares of the highest filled and the lowest empty state are means over any states that are degenerate with them. Those within 0.3 eV can differ, since a flatter band nearby can outweigh that state.", "The rest of the states lies in shells that aren't named, such as most elements' outer s, or in no orbital, as between the atoms. Most metals' empty p shells aren't projected on, so their neighbours' counts and shares take in part of that weight.", "The d shell of Pr is wide enough to take in part of the neighbours' states, so its weight in the filled states can be too high.", "The remaining notes are on the crystal's structure and ground state.", "Pr is calculated as trivalent, with its 4f electrons held in the core, so their moment and levels are left out. Its PAW file is pslibrary's, regenerated with an added f projector that was set by agreement with VASP.", "Pr's filled 4f level can really lie above the anions' bands, and narrow the gap greatly.", "The gap in r²SCAN is usually too narrow, unless a real 4f level lies inside it."], "values": {"filled_shells": {"Pr 5d": {"electrons_per_atom": 0.9, "centre_eV": -2.77, "lower_mark_eV": -5.7, "upper_mark_eV": -0.8}, "B 2p": {"electrons_per_atom": 0.8, "centre_eV": -4.63, "lower_mark_eV": -5.3, "upper_mark_eV": -3.3}, "H 1s": {"electrons_per_atom": 0.3, "centre_eV": -5.86, "lower_mark_eV": -6.8, "upper_mark_eV": -4.6}, "F 2p": {"electrons_per_atom": 5.5, "centre_eV": -2.13, "lower_mark_eV": -5.3, "upper_mark_eV": -0.4}}, "shares_within_0.3_eV_of_the_valence_band_top_percent": {"F 2p": 99}, "shares_within_0.3_eV_of_the_conduction_band_bottom_percent": {"Pr 5d": 89, "F 2p": 4, "B 2p": 1, "the rest": 6}, "shares_of_the_highest_filled_state_percent": {"F 2p": 100}, "shares_of_the_lowest_empty_state_percent": {"Pr 5d": 90, "F 2p": 2, "B 2p": 1, "H 1s": 1, "the rest": 6}}, "structure": {"cell": {"a": 7.192, "b": 5.928, "c": 8.756, "beta": 112.88}, "sites": [["Pr", "2e", 0.2357, 0.25, 0.1582], ["B", "2e", 0.4219, 0.25, 0.8107], ["B", "2e", 0.739, 0.25, 0.5493], ["H", "2e", 0.9453, 0.25, 0.3636], ["F", "2a", 0, 0, 0], ["F", "2e", 0.2809, 0.25, 0.8868], ["F", "2e", 0.33, 0.25, 0.6428], ["F", "2e", 0.5757, 0.25, 0.3959], ["F", "2e", 0.9192, 0.25, 0.525], ["F", "2e", 0.9522, 0.25, 0.2561], ["F", "4f", 0.2695, 0.5575, 0.3605], ["F", "4f", 0.4527, 0.5573, 0.1322]], "relaxed_in": "r²SCAN", "starting_structure": "a calculated one from the Materials Project"}, "ground_state": {"method": "r²SCAN", "program": "our DFT code", "energy_above_hull_meV_per_atom": 0, "magnetic_order_without_4f_moments": "none"}, "run_times": {"this_property": ["Our DFT code, r²SCAN single point with density of states (28 atoms, 60 k-points, 630-point k-mesh for the density of states): 54 s on 16 vCPUs (AMD EPYC)."]}}